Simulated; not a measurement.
{"formula": "RbNpF6", "space_group": "R-3", "property": "relaxed structure and formation energy", "method": {"name": "r²SCAN+U (U = 1 eV on Np)", "program": "dft", "known_error": "On 18 oxides and halides of Np and Pu in our tests, each left out of the fit of its elements' energies, it missed measured formation enthalpies by 0.04 eV per atom on average, but, partly against estimated enthalpies, it put some halides 0.05 to 0.27 too low."}, "notes": ["A learned potential took the relaxation's first steps, and DFT finished it. No distortion of lower symmetry was looked for, except any that an order of spins or orbitals brings, so the crystal may be unstable against one.", "The values with spin–orbit coupling rest on a further run, with no atom moved and the spins started along c. All the others leave it out.", "The hull is built from a list of measured and predicted phases of these elements, in the same method. Most of those were relaxed by a learned potential and then loosely by DFT, which in a few left the potential's cell as it was.", "The energies of the metals with a U, and of O₂, F₂ and Cl₂, each have a shift that is fitted to measured formation enthalpies.", "In our tests on halides, partly against estimated enthalpies, the method favoured trivalent Np too much, by up to 0.25 eV per atom, which bears on the energy above the hull.", "The formation energy is relative to bcc Rb, Np's fitted energy and F₂'s fitted energy.", "The moments on neptunium are the spins alone, without the orbital moment, which opposes the spin and is usually as large or larger. The real moments on neptunium, and their order, may be quite different, or they may vanish.", "Neptunium has no stable isotope, so this crystal is radioactive.", "The formation energy isn't corrected for spin–orbit coupling.", "In our tests on NpO₂ and PuO₂, the gap in r²SCAN+U was 0.9 to 1.4 eV too narrow (against the measured gaps in McCleskey et al., J. Appl. Phys. 113, 013515, 2013).", "With spin–orbit coupling a gap in r²SCAN+U is usually too narrow, so it needn't be nearer the real one than the gap without.", "r²SCAN+U can choose the wrong magnetic order, or give one to a crystal that really has none."], "caution": "Some of these results are doubtful; see the notes after them.", "structure": {"cell": {"a": 7.745, "c": 7.944}, "sites": [["Rb", "3a", 0, 0, 0], ["Np", "3b", 0, 0, 0.5], ["F", "18f", 0.051, 0.2343, 0.6572]], "relaxed_in": "r²SCAN+U (U = 1 eV on Np)", "before_relaxation": {"source": "a calculated one from the Alexandria database", "space_group": "R-3", "cell": {"a": 7.945, "c": 8.172}, "sites": [["Rb", "3a", 0, 0, 0], ["Np", "3b", 0, 0, 0.5], ["F", "18f", 0.062, 0.2327, 0.6535]]}}, "values": {"formation_energy_eV_per_atom": -3.477, "energy_above_hull_meV_per_atom": 0, "band_gap_eV": 2.04, "gap_is_direct": true, "least_direct_gap_eV": 2.04, "density_g_per_cm3": 5.27, "volume_Å3_per_atom": 17.2, "magnetic_order": "ferromagnetic", "kind_of_order_is_decided_in_this_method": false, "net_moment_μB_per_formula_unit": 2.0, "band_gap_with_spin_orbit_eV": 1.83, "dimensions_of_bonding": 3, "is_polar": false, "nearest_neighbours_Å": {"Np–F": 2.07, "Rb–F": 2.95}, "neighbours": {"Rb": "12 F (6 at 2.95 and 6 at 3.19 Å) [RbF₁₂ cuboctahedron]", "Np": "6 F at 2.07 Å [NpF₆ octahedron]", "F": "1 Np at 2.07 Å and 2 Rb at 2.95 and 3.19 Å"}, "shortest_distances_of_other_pairs_Å": {"Rb–Np": 3.97}, "lowest_mixture_of_other_formulas": [{"formula": "Rb2NpF7", "space_group": "C2/c", "share_of_atoms": 0.568, "formation_energy_eV_per_atom": -3.419, "structure_is_by_analogy": true}, {"formula": "NpF6", "space_group": "Pnma", "share_of_atoms": 0.239, "formation_energy_eV_per_atom": -3.188, "structure_is_from": "the Materials Project"}, {"formula": "RbNp3F13", "space_group": "Pmc2_1", "share_of_atoms": 0.193, "formation_energy_eV_per_atom": -3.896, "structure_is_by_analogy": true}], "energy_above_that_mixture_meV_per_atom": -21}, "notes_on_the_results": {"notes": ["The lowest orders that were compared lie within 1 meV per magnetic atom of each other, so in this method the crystal would order only below about 10 K, if at all, unless other pairs of spins couple more strongly.", "Learned potentials relaxed some other structures of this formula and put them higher, and DFT didn't calculate them, so one may still be lower.", "The magnetic order is undecided, since the lowest states are too close to rank with confidence.", "An order of the f orbitals strains the crystal by up to 2.6% and shifts atoms by up to 0.05 Å, which is averaged out in the structure that is given.", "Occupations of the f shells' natural orbitals, out of 1 for each spin, with U = 1 eV on Np: Np, majority 1.00, 0.99, 0.25, 0.24, 0.17, 0.09, 0.08 and minority 0.17, 0.16, 0.15, 0.08, 0.07, 0.05, 0.00. These 5f orbitals are found without spin–orbit coupling, which would mix them, so the real states are combinations of them.", "The electrons with a U may settle in several states, and this is the lowest that a search found in this cell. The orbitals with a U have less symmetry than the starting structure, and the atoms were free to follow. An order of f orbitals can distort a crystal far more here than it really does.", "The band gap is direct, at the zone-boundary point k = (0.5, 0, 0.5). Both edges of the gap belong to the majority spin. The valence bands are as high at the zone-boundary point k = (0.5, 0.5, 0), to within 0.01 eV. Here k is in the reciprocal axes of the conventional cell."]}, "run_times": {"relaxation_and_ground_state": ["The learned potential PET-OMat, first guess at the structure, which DFT may not use (8 atoms): 9 s on 4 vCPUs (AMD EPYC).", "r²SCAN+U single point, 20 runs: from 13 s (8 atoms, 48 k-points, light settings) to 1.9 min (8 atoms, 81 k-points, spin-polarised) on 4 vCPUs, summing to 13 min.", "r²SCAN+U single point, 2 runs (spin-polarised): 32 s (8 atoms, 81 k-points) and 82 s (16 atoms, 160 k-points) on 16 vCPUs (Intel Xeon).", "r²SCAN+U search for the lowest filling of the orbitals, 3 runs (8 atoms, 3×3×3 k-mesh, spin-polarised, light settings): 14 s to 3.2 min each on 4 vCPUs, summing to 3.9 min.", "r²SCAN+U relaxation, 5 runs (8 atoms, spin-polarised): from 31 s (80 k-points, 4 steps) to 1.7 min (80 k-points, 20 steps) on 16 vCPUs (AMD EPYC), summing to 6.2 min.", "r²SCAN+U single point with band energies, 2 runs (8 atoms, 320 k-points, spin-polarised): 23 s (bands at 237 k-points) and 23 s (bands at 40 k-points) on 16 vCPUs (AMD EPYC).", "r²SCAN+U single point with band energies (8 atoms, 48 k-points, bands at 18 k-points, spin-polarised): 25 s on 4 vCPUs (AMD EPYC).", "r²SCAN+U+SOC single point with band energies, 2 runs (8 atoms, 48 k-points): 42 s (bands at 18 k-points) and 82 s (with a search for the band edges over many further k-points) on 16 vCPUs (AMD EPYC).", "Together these used 4.1 vCPU-hours."]}}